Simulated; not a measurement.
{"formula": "BaPd2SnBi", "space_group": "P2_1/m", "property": "plasma frequency and Fermi velocity", "method": {"name": "r²SCAN+rVV10", "program": "The DFT code and BoltzTraP2 26.3.1", "known_error": "In our tests on 28 metals, its plasma frequencies missed the measured ones by 13% in the median and were mostly too high, most of all in the magnets Fe and FeSn, at 1.7 and 2.6 times the measured."}, "notes": ["BoltzTraP2 interpolated the bands from 4745 irreducible k-points. The sums over the Fermi surface are at 300 K, without spin–orbit coupling. The plasma frequency is Drude's, unscreened. All electrons are taken to have one mean free path λ, which isn't calculated. Correlations that make electrons heavier are left out."], "structure": {"cell": {"a": 4.945, "b": 4.829, "c": 10.521, "beta": 92.65}, "sites": [["Ba", "2e", 0.2349, 0.25, 0.2438], ["Pd", "2e", 0.2651, 0.25, 0.6399], ["Pd", "2e", 0.8138, 0.25, 0.0019], ["Sn", "2e", 0.2989, 0.25, 0.8972], ["Bi", "2e", 0.7525, 0.25, 0.5005]], "relaxed_in": "r²SCAN+rVV10", "starting_structure": "a calculated one from the Open Quantum Materials Database"}, "values": {"plasma_frequency_eV": 3.83, "rms_fermi_velocity_1e5_m_per_s": 5.87, "resistivity_times_mean_free_path_1e-16_ohm_m2": 21.3, "lowest_plasma_frequency_eV": 2.5, "highest_plasma_frequency_eV": 4.48, "resistivity_times_mean_free_path_along_best_axis_1e-16_ohm_m2": 15.7, "resistivity_times_mean_free_path_along_worst_axis_1e-16_ohm_m2": 47.5}, "ground_state": {"method": "r²SCAN+rVV10", "program": "dft", "energy_above_hull_meV_per_atom": 33, "magnetic_order": "none"}, "notes_on_the_results": {"notes": ["The plasma frequency is 4.48 eV along b, 4.21 normal to the bc plane and 2.50 along c, with a root mean square of 3.83. On their own k-mesh, these sums have 0.41 states per eV and atom at the Fermi level.", "The resistivity times λ is 15.7 × 10⁻¹⁶ Ω m² along b, 17.8 at 2° from the normal to the bc plane and 47.5 at 2° from c, with a harmonic mean of 21.3."]}, "run_times": {"this_property": ["r²SCAN+rVV10 single point with band energies, 13 runs (10 atoms, 168 k-points): from 13 s (bands at 88 k-points) to 39 s (bands at 1,186 k-points) on 16 vCPUs (AMD EPYC), summing to 5.7 min.", "BoltzTraP2, band interpolation and Boltzmann transport, 4 runs (10 atoms): from 5 s (5 bands, 88 irreducible k-points) to 18 s (6 bands, 1,720 irreducible k-points) on 4 vCPUs (AMD EPYC), summing to 35 s.", "BoltzTraP2, band interpolation and Boltzmann transport (10 atoms, 6 bands, 4,745 irreducible k-points): 57 s on 32 vCPUs (AMD EPYC).", "Together these used 2.1 vCPU-hours."]}}